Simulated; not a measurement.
{"formula": "Sr2Au17", "space_group": "R-3m", "property": "Mössbauer parameters", "of": {"nucleus": "197Au"}, "method": {"name": "r²SCAN", "program": "dft", "known_error": "Those of linear gold(I) were 11 to 38% too small, and those of square-planar gold(III) up to 1.9 mm/s off, most of all where the measured one is near zero."}, "notes": ["Spin–orbit coupling is left out, which can move the gradients at and beside Au. In our tests it moved some heavy elements' by next to nothing, and Bi's in Bi₂Se₃ by over half."], "values": {"sites": {"Au1": {"isomer_shift_mm_per_s": null, "quadrupole_splitting_mm_per_s": 0.87, "Vzz_1e21_V_per_m2": 8.16, "asymmetry": 0, "Vzz_axis": "along c (towards a neighbouring Au)"}, "Au2": {"isomer_shift_mm_per_s": null, "quadrupole_splitting_mm_per_s": 1.63, "Vzz_1e21_V_per_m2": 14.1, "asymmetry": 0.76, "Vzz_axis": "at 71° to its shortest bond (to Au)"}, "Au3": {"isomer_shift_mm_per_s": null, "quadrupole_splitting_mm_per_s": -2.2, "Vzz_1e21_V_per_m2": -20.6, "asymmetry": 0.13, "Vzz_axis": "at 26° to its shortest bond (to Au)"}, "Au4": {"isomer_shift_mm_per_s": null, "quadrupole_splitting_mm_per_s": -2.35, "Vzz_1e21_V_per_m2": -21.1, "asymmetry": 0.56, "Vzz_axis": "at right angles to c"}}}, "structure": {"cell": {"a": 9.676, "c": 14.015}, "sites": [["Sr", "6c", 0, 0, 0.3392], ["Au", "6c", 0, 0, 0.1013], ["Au", "9d", 0.5, 0, 0.5], ["Au", "18f", 0.3085, 0, 0], ["Au", "18h", 0.1647, 0.8353, 0.4885]], "relaxed_in": "r²SCAN", "starting_structure": "a calculated one from the Alexandria database"}, "ground_state": {"method": "r²SCAN", "program": "dft", "energy_above_hull_meV_per_atom": 0, "magnetic_order": "none"}, "notes_on_the_results": {"notes": ["The parameters are for atoms at rest. Velocities are for the γ ray of 77.3 keV. The splitting has the sign of eQVzz, for the ground level's tabulated quadrupole moment Q of +547 mb (Stone, IAEA, INDC(NDS)-0833, 2021). A site's number counts its element's sites in the structure's order.", "At Au1 the isomer shift comes out as +0.54 mm/s.", "At Au2 the isomer shift comes out as +0.35 mm/s.", "At Au3 the isomer shift comes out as +1.05 mm/s.", "At Au4 the isomer shift comes out as +0.63 mm/s.", "By Löwdin's projections in the DFT code, Au2's d orbitals hold 9.73 electrons, and dxy + dx²−y² − (dxz + dyz)/2 − dz² is −0.02, with z along the axis of Vzz; Au3's d orbitals hold 9.77 electrons, and dxy + dx²−y² − (dxz + dyz)/2 − dz² is +0.03, with z along the axis of Vzz; Au4's d orbitals hold 9.74 electrons, and dxy + dx²−y² − (dxz + dyz)/2 − dz² is +0.03, with z along the axis of Vzz. These counts move charge from anions to cations, so they compare only between sites with like neighbours, and to about 0.03 electron. A positive imbalance makes Vzz more positive, but uneven p orbitals, which aren't counted, often outweigh it.", "The isomer shift is against a source in Pt, from the density at the nucleus by a straight line that is fitted to the measured shifts of 12 sites. It misses those by nearly a fifth of their range, so the shift isn't given as a value."]}, "run_times": {"this_property": ["r²SCAN single point with electric field gradients (19 atoms, 9×9×9 k-mesh): 1.8 min on 16 vCPUs (Intel Xeon).", "r²SCAN single point with electric field gradients on a coarser k-mesh as a check (19 atoms, 256 k-points): 54 s on 4 vCPUs (Intel Xeon).", "r²SCAN single point (19 atoms, 256 k-points): 35 s on 16 vCPUs (Intel Xeon).", "Together these used 41 vCPU-minutes."]}}